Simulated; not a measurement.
{"formula": "BaPd4SbAs2", "space_group": "P4/mmm", "property": "orbital make-up of the electronic states", "method": {"name": "r²SCAN, with Löwdin's projections of the states", "program": "our DFT code", "known_error": "In our tests on 61 crystals, our DFT code and VASP agreed within 0.05 eV on a centre and 1 point on a share nine times in ten, but another choice of orbitals often changes a share by 10 to 60% of itself, and typically moves a centre by 0.1 eV, or by 0.3 for an early metal's d and 0.7 for a metal's p."}, "notes": ["Our DFT code projects the states on free atoms' orbitals, made orthogonal by Löwdin's method, and our own script averages over energy, so counts and shares are approximate.", "A shell's centre is the mean energy of the middle 80% of its filled states, over all its element's atoms, and its marks are the means around their 10% and 90% points. Its count includes its share of the bonds, so a formally empty shell has one too.", "Energies are from the Fermi level, and states are counted down to −12 eV, or −17 for Ba 5p, Sb 5s, Sb 5p, As 4s and As 4p. A shell may have gaps between its marks, so its centre is a mean and needn't be a level. Weight in a distant band can pull a mark far out, and the centre too.", "Densities of states are of both spins, and are converged to about 5%, except beside narrow peaks and in dips. Those at the Fermi level are averaged over about 0.1 eV, so beside a steep edge they take in its tail.", "The rest of the states lies in shells that aren't named, such as most elements' outer s, or in no orbital, as between the atoms. Most metals' empty p shells aren't projected on, so their neighbours' counts and shares take in part of that weight.", "The empty d shell of Ba is projected on for the shares, and not for the counts.", "The d shell of Ba is wide enough to take in part of the neighbours' states, so its weight at the Fermi level can be too high.", "These states are calculated without spin–orbit coupling, which would split Ba 5p and Sb 5p."], "values": {"filled_shells": {"Ba 5p": {"electrons_per_atom": 6.0, "centre_eV": -13.28, "lower_mark_eV": -13.8, "upper_mark_eV": -11.6}, "Pd 4d": {"electrons_per_atom": 9.4, "centre_eV": -3.11, "lower_mark_eV": -4.8, "upper_mark_eV": -1.4}, "Sb 5s": {"electrons_per_atom": 1.6, "centre_eV": -10.19, "lower_mark_eV": -11.0, "upper_mark_eV": -3.3}, "Sb 5p": {"electrons_per_atom": 3.3, "centre_eV": -4.23, "lower_mark_eV": -5.7, "upper_mark_eV": -0.7}, "As 4s": {"electrons_per_atom": 1.7, "centre_eV": -11.23, "lower_mark_eV": -13.1, "upper_mark_eV": -6.2}, "As 4p": {"electrons_per_atom": 3.8, "centre_eV": -3.44, "lower_mark_eV": -5.8, "upper_mark_eV": -0.5}}, "states_at_the_fermi_level_per_eV_per_atom": 0.47, "mean_states_per_eV_per_atom_in_ranges_from_the_fermi_level": {"−1.5 to 0 eV": 0.61, "−0.3 to 0 eV": 0.56, "0 to 0.3 eV": 0.43, "0 to 1.5 eV": 0.38}, "shares_at_the_fermi_level_percent": {"Pd 4d": 40, "As 4p": 25, "Sb 5p": 15, "Ba 5d": 9, "As 4s": 3, "Sb 5s": 1, "the rest": 8}, "states_at_the_fermi_level_per_eV_per_atom_of_its_element": {"Ba 5d": 0.34, "Pd 4d": 0.37, "Sb 5s": 0.048, "Sb 5p": 0.55, "As 4s": 0.053, "As 4p": 0.46}}, "structure": {"cell": {"a": 4.471, "c": 8.217}, "sites": [["Ba", "1a", 0, 0, 0], ["Pd", "4i", 0, 0.5, 0.3184], ["Sb", "1b", 0, 0, 0.5], ["As", "2h", 0.5, 0.5, 0.1648]], "relaxed_in": "r²SCAN", "starting_structure": "a calculated one from the Alexandria database"}, "ground_state": {"method": "r²SCAN", "program": "our DFT code", "energy_above_hull_meV_per_atom": 56, "magnetic_order": "none"}, "notes_on_the_results": {"notes": ["Within 1.5 eV of the Fermi level the density of states, per eV and atom and averaged over about 0.1 eV, is highest (0.76) at −0.90 eV. It stays above half of that from −1.38 to +0.58 eV. Within 1.5 eV of the Fermi level it is lowest (0.25) at the lower end of that range."]}, "run_times": {"this_property": ["Our DFT code, r²SCAN single point with density of states, 2 runs (8 atoms, 320 k-points, 1,800-point k-mesh for the density of states): 12 to 14 s each on 16 vCPUs (AMD EPYC).", "Of these, the runs added for the analysis of the shells (methods run: r²SCAN) used 3.7 vCPU-minutes.", "Of these, the runs added for the analysis of the Fermi level (methods run: r²SCAN) used 3.2 vCPU-minutes.", "A calculation may also rest on runs that weren't added for it."]}}